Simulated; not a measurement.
{"formula": "Ca5Ni", "space_group": "Pnma", "property": "orbital make-up of the electronic states", "method": {"name": "r²SCAN, with Löwdin's projections of the states", "program": "our DFT code", "known_error": "In our tests on 61 crystals, our DFT code and VASP agreed within 0.05 eV on a centre and 1 point on a share nine times in ten, but another choice of orbitals often changes a share by 10 to 60% of itself, and typically moves a centre by 0.1 eV, or by 0.3 for an early metal's d and 0.7 for a metal's p."}, "notes": ["Our DFT code projects the states on free atoms' orbitals, made orthogonal by Löwdin's method, and our own script averages over energy, so counts and shares are approximate.", "A shell's centre is the mean energy of the middle 80% of its filled states, over all its element's atoms, and its marks are the means around their 10% and 90% points. Its count includes its share of the bonds, so a formally empty shell has one too.", "Energies are from the Fermi level, and states are counted down to −12 eV. A shell may have gaps between its marks, so its centre is a mean and needn't be a level. Weight in a distant band can pull a mark far out, and the centre too.", "Densities of states are of both spins, and are converged to about 5%, except beside narrow peaks and in dips. Those at the Fermi level are averaged over about 0.1 eV, so beside a steep edge they take in its tail.", "The rest of the states lies in shells that aren't named, such as most elements' outer s, or in no orbital, as between the atoms. Most metals' empty p shells aren't projected on, so their neighbours' counts and shares take in part of that weight.", "The empty d shell of Ca is projected on for the shares, and not for the counts.", "The d shell of Ca is wide enough to take in part of the neighbours' states, so its weight at the Fermi level can be too high."], "structure": {"cell": {"a": 7.551, "b": 16.345, "c": 6.747}, "sites": [["Ca", "4c", 0.0898, 0.25, 0.1604], ["Ca", "8d", 0.0364, 0.6458, 0.3222], ["Ca", "8d", 0.1911, 0.5606, 0.8454], ["Ni", "4c", 0.2593, 0.25, 0.5381]], "relaxed_in": "r²SCAN", "starting_structure": "a calculated one from the Open Quantum Materials Database"}, "values": {"filled_shells": {"Ni 3d": {"electrons_per_atom": 9.2, "centre_eV": -1.41, "lower_mark_eV": -1.6, "upper_mark_eV": -1.1}}, "states_at_the_fermi_level_per_eV_per_atom": 0.8, "mean_states_per_eV_per_atom_in_ranges_from_the_fermi_level": {"−1.5 to 0 eV": 1.34, "−0.3 to 0 eV": 0.71, "0 to 0.3 eV": 0.95, "0 to 1.5 eV": 1.19}, "shares_at_the_fermi_level_percent": {"Ca 3d": 60, "Ni 3d": 6, "the rest": 35}, "states_at_the_fermi_level_per_eV_per_atom_of_its_element": {"Ca 3d": 0.57, "Ni 3d": 0.27}}, "ground_state": {"method": "r²SCAN", "program": "our DFT code", "energy_above_hull_meV_per_atom": 30, "magnetic_order": "none"}, "notes_on_the_results": {"notes": ["Within 1.5 eV of the Fermi level the density of states, per eV and atom and averaged over about 0.1 eV, is highest (4.87) at −1.40 eV. It stays above half of that from −1.58 to −1.27 eV, which reaches beyond those 1.5 eV. Within 1.5 eV of the Fermi level it is lowest (0.58) at −0.70 eV."]}, "run_times": {"this_property": ["Our DFT code, r²SCAN single point with density of states, 2 runs (24 atoms, 90 k-points, 360-point k-mesh for the density of states): 1.8 to 1.9 min each on 16 vCPUs (AMD EPYC).", "Of these, the runs added for the analysis of the shells (methods run: r²SCAN) used 30 vCPU-minutes.", "Of these, the runs added for the analysis of the Fermi level (methods run: r²SCAN) used 29 vCPU-minutes.", "A calculation may also rest on runs that weren't added for it."]}}